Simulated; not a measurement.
{"material": "amorphous Al₅₆Hf₄₄ oxynitride with 45% N", "nominal_atomic_percent": {"Al": 23.29, "Hf": 18.3, "N": 26.28, "O": 32.12}, "how_its_cells_were_made": "The learned potential PET-MAD-S 1.6 cooled 6 melts of about 101 atoms (starting temperature 3600 to 4500 K) at 80 to 98 K/ps, with its pressure corrected to DFT's, to 45% of their starting temperature, and then to 300 K in a few ps. VASP, in r²SCAN+rVV10 without spin, then relaxed each glass's atoms and volume at 0 K. Springs kept the hot anions from pairing. So fast a quench leaves more disorder than a real glass has, and the composition may really crystallise or unmix.", "cell": "Number 4 of 6. One cell's values scatter about the glass's.", "atoms_in_the_cell": {"Al": 24, "Hf": 18, "N": 26, "O": 33}, "structure": {"method": "A learned potential's quench, last relaxed in r²SCAN+rVV10 by our DFT code.", "cubic_cell_side_angstrom": 10.543, "positions_angstrom": {"Al": [[3.0, 5.25, 5.85], [0.93, 2.96, 4.2], [0.5, 7.59, 6.75], [6.87, 1.33, 9.91], [9.75, 6.42, 9.35], [8.66, 5.78, 1.04], [7.36, 7.42, 7.45], [4.53, 7.24, 9.25], [7.33, 4.35, 3.62], [1.73, 3.02, 0.86], [0.33, 10.17, 4.27], [9.67, 3.01, 1.93], [7.03, 3.32, 1.33], [3.16, 9.65, 3.49], [2.1, 5.13, 8.88], [3.35, 8.17, 6.22], [4.75, 5.01, 0.45], [6.82, 4.98, 9.1], [5.36, 9.21, 1.95], [5.25, 1.45, 3.16], [7.32, 0.83, 7.43], [7.98, 1.69, 4.69], [1.77, 8.07, 9.03], [1.63, 1.36, 9.21]], "Hf": [[5.88, 4.22, 6.3], [10.46, 1.64, 6.85], [3.15, 1.26, 5.72], [5.45, 6.79, 3.82], [5.91, 9.65, 5.26], [8.75, 8.01, 4.42], [8.96, 4.69, 6.23], [10.54, 8.38, 1.65], [8.3, 0.2, 2.0], [2.96, 10.19, 0.63], [4.01, 4.06, 3.16], [7.06, 8.29, 10.3], [9.42, 9.77, 9.07], [9.25, 3.04, 9.37], [4.01, 2.83, 8.43], [4.88, 9.92, 8.6], [0.77, 5.97, 4.22], [3.07, 7.0, 1.34]], "N": [[0.84, 6.44, 8.48], [4.7, 8.67, 0.15], [10.4, 1.13, 8.83], [7.36, 10.31, 9.02], [2.04, 6.88, 5.69], [4.65, 5.14, 4.98], [4.73, 5.79, 2.14], [1.79, 8.49, 0.39], [6.66, 0.6, 3.95], [4.21, 0.11, 2.29], [9.97, 3.5, 7.45], [8.57, 4.99, 9.8], [1.07, 1.29, 5.01], [7.53, 3.47, 5.24], [7.28, 5.57, 7.23], [8.6, 7.78, 8.8], [3.46, 9.85, 5.26], [3.4, 8.22, 8.08], [8.68, 0.91, 6.21], [5.6, 0.23, 6.91], [8.4, 4.35, 2.13], [8.07, 1.95, 0.63], [5.92, 3.2, 2.8], [3.34, 5.93, 10.07], [9.4, 9.57, 3.26], [9.39, 9.61, 0.52]], "O": [[2.92, 4.57, 7.44], [2.97, 0.09, 9.21], [3.32, 3.7, 1.3], [4.95, 7.77, 5.55], [3.94, 8.16, 2.87], [10.53, 8.83, 5.42], [1.78, 1.27, 0.5], [7.5, 8.49, 6.0], [5.34, 4.27, 8.3], [5.95, 8.1, 8.33], [10.16, 6.67, 0.56], [7.43, 2.35, 8.48], [7.66, 7.2, 1.26], [10.54, 3.34, 0.35], [7.32, 6.08, 4.15], [1.78, 6.2, 2.54], [3.8, 2.12, 4.03], [0.88, 2.99, 2.49], [6.05, 3.9, 0.03], [10.25, 4.23, 4.61], [9.08, 1.84, 3.21], [2.2, 3.29, 9.53], [4.57, 2.61, 6.54], [9.92, 6.95, 3.16], [1.48, 9.58, 2.96], [9.79, 6.56, 5.83], [0.57, 8.96, 8.02], [6.42, 8.55, 3.38], [2.2, 4.24, 4.56], [2.26, 1.74, 7.49], [5.1, 1.39, 9.56], [6.72, 9.96, 1.11], [5.93, 6.3, 9.95]]}}, "density": {"method": "The volume that VASP's r²SCAN+rVV10 gave after the learned potential's quench.", "known_error": "It was 4% from the measured density (root mean square) in 45 oxide glasses and dense films.", "g_per_cm3": 6.73}, "thermal_conductivity": {"method": "Calculated by the harmonic theory of Allen and Feldman, in r²SCAN+rVV10 without spin, by our plane-wave PAW DFT code. That relaxed the cell's atoms again at its volume, to 0.003 eV/Å, and found its force constants by perturbation theory, at 500 eV and Γ. They were interpolated to 4×4×4 wavevectors, with the long-ranged forces of the Born charges. A mode's diffusivity sums its couplings to the others by the heat flux, and we gave that sum's delta function a Gaussian's standard deviation of 1.4 meV, which is four spacings of the lower half of the modes. The modes have Bose–Einstein statistics, and the structure is frozen at every temperature. Anharmonicity, the long free paths of sound waves, any electrons' heat and a film's interfaces are left out.", "known_error": "It usually reads low, and it failed its check on films. For about 55 bulk oxide glasses at room temperature, it gave a median 0.8 of the measured value, and 0.65 to 1.1 for eight in ten. About a quarter of those were measured as diffusivities, which we multiplied by our own heat capacities. For 19 oxide and nitride films the median was 0.8 too, but that range was 0.5 to 1.6, and it predicted the changes between one laboratory's films no better than assuming none. In–Zn and In–Ga–Zn oxides read 0.45 to 0.75, and no oxide of Hf or Zr could be checked. Other temperatures are nearly unchecked, and the cold values can be much lower still, as Si₃N₄'s was at 100 K.", "at_300_k_w_per_m_k": 0.807, "along_x_y_and_z_at_300_k_w_per_m_k": [0.82, 0.763, 0.838], "by_temperature_w_per_m_k": {"100 K": 0.319, "150 K": 0.482, "200 K": 0.619, "250 K": 0.726, "300 K": 0.807, "400 K": 0.914, "500 K": 0.975, "600 K": 1.01}}, "dielectric_response": {"method": "Perturbation theory in r²SCAN+rVV10 by our DFT code, on a shifted 2×2×2 mesh, with the ions' part from the harmonic modes at Γ. One soft mode can dominate that part in a cell.", "known_error": "These weren't themselves checked against measurements. In 356 oxide cells both constants were a median 2% above those of a method in VASP, whose static constant erred by about 25% against measured oxides. That one was 1.6 to 1.8 times too high for five of nine films with much La or Zr, and only 0.4 to 0.6 of the four highest measured constants, those of Nb₂O₅, SrTa₂O₆, LaLuO₃ and a bismuth borate.", "electronic_dielectric_constant": 4.6, "static_dielectric_constant": 16.2, "mean_born_charges_e": {"Al": 2.82, "Hf": 4.58, "N": -2.78, "O": -2.36}}, "run_times": ["r²SCAN+rVV10 relaxation, perturbation theory with a field and Allen–Feldman sums in our DFT code (101 atoms): 546 s on 16 vCPUs (AMD EPYC)."]}